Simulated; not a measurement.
{"formula": "ZnTe", "space_group": "F-43m", "property": "a dopant's or impurity's charge states, levels and formation energy", "of": {"defect": "Pt on Zn's site"}, "series": ["Guests on Zn's site in ZnTe (F-43m)", "Pt on Zn's site in different crystals"], "results": {"r²SCAN+rVV10": {"method": {"name": "r²SCAN+rVV10 supercell at one k-point, searched from several starting structures in PBEsol, corrected for its size, and set against HSE06's band edges, with the energies of the states that are stable or nearly so from a larger supercell of 128 atoms", "program": "VASP 6.6.1 for the supercells and the alignment of the band edges, and our DFT code for the host's permittivities, gap in HSE06 and competing phases, with our own scripts for the search, the relaxations and the size correction", "known_error": "As it's run here, against 33 measured levels of 4d and 5d metals on a site (21 in Si or Ge), this method was 0.18 eV off on average, or 14% of the gap (35% at worst), and mostly too high, where guessing mid-gap is 26% off. Any that it didn't find in the gap (5) count as at its edge. That passed our mark. The tests of the method as it's run here weren't blind: the calculation, and our rules for which values count, were refined after results on those cases had been seen, though nothing was fitted to them. Formation energies were checked only for 8 interstitial 3d metals in Si, and were 0.43 eV (16%) from measured ones on average, and mostly too low.", "formation_energies": "They are VASP's, all raised by 0.06 eV, which is our DFT code's difference from it on single points at a charge of −1, each with its own elements. That is because VASP's PAW files here are lighter."}, "values": {"host_band_gap_in_HSE06_eV": 2.32, "stable_charges": [0, -1, -2], "further_charges_may_be_stable": true, "transition_levels": [{"charges": "0/-1", "above_valence_band_eV": 1.06, "below_conduction_band_eV": 1.27}, {"charges": "-1/-2", "above_valence_band_eV": 1.74, "below_conduction_band_eV": 0.59}], "formation_energy_with_fermi_level_at_valence_band_top_eV": {"+3": 2.68, "0": 1.93, "-1": 2.99, "-2": 4.73}, "formation_energy_with_fermi_level_in_mid_gap_eV": 1.83, "growth_for_these_energies": {"favours_the_defect": "most", "chemical_potentials_from_elements_at_0_K_eV": {"Pt": -0.55, "Zn": -0.7}, "in_equilibrium_with": ["solid PtTe₂ from the Materials Project", "solid PtZn from the Materials Project"]}, "unpaired_electrons": {"0": null, "-1": 1, "-2": 0}, "capture_of_a_carrier": {"charge_before": 0, "captures": "electron", "zero_phonon_line_eV": 1.27, "relaxation_energy_eV": 0.19, "mean_phonon_energy_meV": 16, "huang_rhys_factor": 11.6, "classical_barrier_to_nonradiative_capture_eV": 1.55, "emission_peak_if_radiative_eV": 1.08, "emission_width_at_300_K_eV": 0.24}}, "bader_charges": {"method": "Bader's partition of r²SCAN+rVV10's density in our DFT code, on VASP's structures and spins, in units of e. They are usually much smaller than formal charges.", "by_the_cell's_charge": {"0": {"guest": -0.34, "atom_that_it_replaces": 0.6, "nearest_neighbours": [{"element": "Te", "count": 4, "mean_charge": -0.36, "in_the_perfect_crystal": -0.6}]}, "−1": {"guest": -0.47, "atom_that_it_replaces": 0.6, "nearest_neighbours": [{"element": "Te", "count": 4, "mean_charge": -0.39, "in_the_perfect_crystal": -0.6}]}, "−2": {"guest": -0.64, "atom_that_it_replaces": 0.6, "nearest_neighbours": [{"element": "Te", "count": 4, "mean_charge": -0.41, "in_the_perfect_crystal": -0.6}]}}}, "second_code": {"method": "Our DFT code repeated the stable states in r²SCAN+rVV10 as single points on VASP's structures and spins, with its own PAW files and its own energies of the elements. It then searched each for a lower electronic state, with the spin free and the atoms held. The structures, the band edges, any change in a larger supercell and any hydrogen-like estimate are taken from the first calculation, so those aren't checked.", "levels_above_valence_band": {"(0/−1)": {"VASP_eV": 1.06, "dft_eV": 1.06, "difference_as_percent_of_the_gap": 0.1}, "(−1/−2)": {"VASP_eV": 1.74, "dft_eV": 1.75, "difference_as_percent_of_the_gap": 0.5}}, "formation_energy_from_the_elements_in_mid_gap": {"VASP_eV": 1.92, "dft_eV": 1.98, "difference_as_percent": 3.0}, "search_by_charge": {"0": "It found no state more than 0.05 eV lower.", "−1": "It found no state more than 0.05 eV lower.", "−2": "It found no state more than 0.05 eV lower."}}, "g0w0": {"method": "Our DFT code ran G₀W₀ from r²SCAN, without spin–orbit coupling, on the host's own cell, with a k-mesh of 4×4×4, and on the defect's closed shells, with the supercell's 54 sites and one k-point. A closed shell's quasiparticle gives the level with the atoms held, and our own code corrects that for the cell's size, taking its charge as a point. VASP's energy of the relaxation that follows is added where an electron leaves, and subtracted where one arrives. A level that takes several electrons at once is the mean of its steps. These levels weren't converged in the cell's size or checked against measurements, and a d or f level can depend strongly on the functional from which G₀W₀ starts.", "host's_gap_eV": 2.53, "levels": {"(−1/−2)": {"r²SCAN+rVV10's_level_as_percent_of_HSE06's_gap": 75, "G₀W₀'s_level_above_its_valence_band_eV": 1.93, "as_percent_of_its_gap": 76, "steps": [{"from_charge": -2, "to_charge": -1, "G₀W₀'s_level_with_the_atoms_held_eV": 1.89, "r²SCAN+rVV10's_relaxation_energy_eV": 0.15, "change_in_a_larger_supercell_eV": -0.11}]}}}}, "HSE06": {"method": {"name": "HSE06 supercell at one k-point, with the atoms relaxed from where r²SCAN+rVV10 left them after a search in PBEsol, and corrected for its size, with r²SCAN+rVV10's changes of energy in a larger supercell of 128 atoms", "program": "Our DFT code, after the semilocal runs in VASP 6.6.1, with our own scripts for the search, the relaxations and the size correction", "known_error": "As it's run here, against 33 measured levels of 4d and 5d metals on a site (21 in Si or Ge), this method was 0.12 eV off on average, or 10% of the gap (32% at worst), and mostly too high, where guessing mid-gap is 26% off. Any that it didn't find in the gap (6) count as at its edge. That passed our mark. The tests of the method as it's run here weren't blind: the calculation, and our rules for which values count, were refined after results on those cases had been seen, though nothing was fitted to them."}, "values": {"host_band_gap_eV": 2.32, "stable_charges": [1, 0, -1, -2], "transition_levels": [{"charges": "+1/0", "above_valence_band_eV": 0.17, "below_conduction_band_eV": 2.15}, {"charges": "0/-1", "above_valence_band_eV": 0.97, "below_conduction_band_eV": 1.35}, {"charges": "-1/-2", "above_valence_band_eV": 1.75, "below_conduction_band_eV": 0.57}]}}, "DD-RSH-CAM": {"method": {"name": "DD-RSH-CAM supercell at one k-point, with the atoms relaxed from where r²SCAN+rVV10 left them after a search in PBEsol, and corrected for its size, with r²SCAN+rVV10's changes of energy in a larger supercell of 128 atoms", "program": "Our DFT code, after the semilocal runs in VASP 6.6.1, with our own scripts for the search, the relaxations and the size correction", "known_error": "As it's run here, against 31 measured levels of 4d and 5d metals on a site (21 in Si or Ge), this method was 0.17 eV off on average, or 13% of the gap (32% at worst), and mostly too high, where guessing mid-gap is 25% off. Any that it didn't find in the gap (6) count as at its edge. That passed our mark. It gave no value for 2 more. The tests of the method as it's run here weren't blind: the calculation, and our rules for which values count, were refined after results on those cases had been seen, though nothing was fitted to them."}, "values": {"host_band_gap_eV": 2.81, "stable_charges": [1, 0, -1, -2], "transition_levels": [{"charges": "+1/0", "above_valence_band_eV": 0.26, "below_conduction_band_eV": 2.55}, {"charges": "0/-1", "above_valence_band_eV": 1.16, "below_conduction_band_eV": 1.64}, {"charges": "-1/-2", "above_valence_band_eV": 1.99, "below_conduction_band_eV": 0.82}]}}}, "formation_energy_from_the_elements_in_mid_gap": {"about": "The guest comes from its element at 0 K, and any atom that it replaces returns to its own, so no compound limits their chemical potentials. The Fermi level is in the middle of HSE06's gap, and each method has its own lowest charge there. The elements have r²SCAN's structures and magnetic orders in each method, but for weak moments and moves worth under 0.05 eV, and any change that r²SCAN found in a larger supercell is added in each. Unless it's noted otherwise, the r²SCAN and rev-vdW-DF2 values are VASP's, shifted by our DFT code's difference from it on single points in r²SCAN. The HSE06 value comes from the same code and supercells as its levels, with no dispersion forces. The rev-vdW-DF2 value comes from single points in VASP on r²SCAN's structures and spins, at each charge within 0.5 eV of the lowest in r²SCAN. HSE06's and rev-vdW-DF2's formation energies haven't been checked against measurements. HSE06's value rests on elemental Pt, and a hybrid is poorly suited to a metal with partly filled d bands.", "r²SCAN+rVV10": {"program": "VASP, shifted towards our DFT code", "charge": -1, "energy_eV": 1.98}, "HSE06": {"program": "our DFT code", "charge": -1, "energy_eV": 1.74, "by_charge_with_fermi_level_at_valence_band_top_eV": {"+1": 1.75, "0": 1.93, "−1": 2.9, "−2": 4.65}}, "rev-vdW-DF2": {"program": "VASP, shifted towards our DFT code", "charge": -1, "energy_eV": 1.88}, "agreement": {"on_the_sign": "they agree", "spread_eV": 0.24, "spread_as_percent_of_the_mean_size": 13}}, "explaining_quantities": {"about": "These are for the first supercell, and the charges that came out stable, except those whose energy is only an estimate. Each functional relaxes from the last one's structure, and stops once it's predicted to gain under 8 meV more (16 in r²SCAN, after its first step), so distances may be a few hundredths of an Å off its own minimum, or still the last one's. One k-point can split bonds that should be equal, by as much as 6% for a soft centre in a narrow gap, and so a splitting of that size doesn't show a real distortion. A guest's move off its site may be false too. Orbitals are Kohn–Sham ones at the supercell's one k-point, which misses the band edges, and count from that functional's own valence-band top with no correction for the cell's charge, so they aren't transition levels. The nearest atoms needn't all be bonded.", "host_band_edges_on_r²SCAN+rVV10's_structure_with_the_mean_potentials_aligned": {"r²SCAN+rVV10": {"valence_band_top_eV": 0.0, "conduction_band_bottom_eV": 1.84}, "HSE06": {"valence_band_top_eV": -0.28, "conduction_band_bottom_eV": 2.05}}, "host_static_permittivity_in_r²SCAN_principal_values": [10.3, 10.3, 10.3], "r²SCAN+rVV10": {"moments_and_shares": "within VASP's atomic spheres", "nearest_atoms_of_the_replaced_atom_Å": {"Te": [2.63, 2.63, 2.64, 2.64]}, "by_charge": {"0": {"is_settled": false, "nearest_atoms_Å": {"Te": [2.61, 2.62, 2.68, 2.67]}, "guest_off_its_site_Å": 0.2, "largest_move_of_a_host_atom_Å": 0.15, "the_cell's_moment_μB": 2, "moment_on_the_guest_μB": 0.72, "highest_filled_orbital": {"eV": 0.2, "percent_on_the_guest": 23}, "lowest_empty_orbital": {"eV": 0.67, "percent_on_the_guest": 51}}, "-1": {"nearest_atoms_Å": {"Te": [2.62, 2.62, 2.63, 2.64]}, "guest_off_its_site_Å": 0.1, "largest_move_of_a_host_atom_Å": 0.1, "the_cell's_moment_μB": 1, "moment_on_the_guest_μB": 0.42, "highest_filled_orbital": {"eV": 0.68, "percent_on_the_guest": 54}, "lowest_empty_orbital": {"eV": 1.14, "percent_on_the_guest": 55}}, "-2": {"nearest_atoms_Å": {"Te": [2.58, 2.59, 2.61, 2.62]}, "guest_off_its_site_Å": 0.02, "largest_move_of_a_host_atom_Å": 0.09, "the_cell's_moment_μB": 0, "highest_filled_orbital": {"eV": 1.2, "percent_on_the_guest": 56}, "lowest_empty_orbital": {"eV": 2.62, "percent_on_the_guest": 1}}}}, "HSE06": {"moments_and_shares": "Hirshfeld's and Voronoi's, in our DFT code", "nearest_atoms_of_the_replaced_atom_Å": {"Te": [2.63, 2.63, 2.64, 2.64]}, "by_charge": {"+1": {"nearest_atoms_Å": {"Te": [2.61, 2.61, 2.61, 2.62]}, "guest_off_its_site_Å": 0.16, "largest_move_of_a_host_atom_Å": 0.15, "the_cell's_moment_μB": 1, "moment_on_the_guest_μB": 0.46, "highest_filled_orbital": {"eV": -0.07, "percent_on_the_guest": 21}, "lowest_empty_orbital": {"eV": 0.51, "percent_on_the_guest": 23}}, "0": {"nearest_atoms_Å": {"Te": [2.58, 2.59, 2.64, 2.64]}, "guest_off_its_site_Å": 0.22, "largest_move_of_a_host_atom_Å": 0.15, "the_cell's_moment_μB": 2, "moment_on_the_guest_μB": 0.83, "highest_filled_orbital": {"eV": 0.13, "percent_on_the_guest": 14}, "lowest_empty_orbital": {"eV": 1.13, "percent_on_the_guest": 39}}, "-1": {"nearest_atoms_Å": {"Te": [2.6, 2.6, 2.6, 2.61]}, "guest_off_its_site_Å": 0.1, "largest_move_of_a_host_atom_Å": 0.12, "the_cell's_moment_μB": 1, "moment_on_the_guest_μB": 0.49, "highest_filled_orbital": {"eV": 0.56, "percent_on_the_guest": 36}, "lowest_empty_orbital": {"eV": 1.69, "percent_on_the_guest": 45}}, "-2": {"nearest_atoms_Å": {"Te": [2.57, 2.58, 2.6, 2.6]}, "guest_off_its_site_Å": 0.03, "largest_move_of_a_host_atom_Å": 0.08, "the_cell's_moment_μB": 0, "highest_filled_orbital": {"eV": 1.17, "percent_on_the_guest": 40}, "lowest_empty_orbital": {"eV": 3.16, "percent_on_the_guest": 0}}}}, "DD-RSH-CAM": {"moments_and_shares": "Hirshfeld's and Voronoi's, in our DFT code", "nearest_atoms_of_the_replaced_atom_Å": {"Te": [2.63, 2.63, 2.64, 2.64]}, "by_charge": {"+1": {"nearest_atoms_Å": {"Te": [2.59, 2.59, 2.6, 2.6]}, "guest_off_its_site_Å": 0.17, "largest_move_of_a_host_atom_Å": 0.16, "the_cell's_moment_μB": 1, "moment_on_the_guest_μB": 0.51, "highest_filled_orbital": {"eV": -0.08, "percent_on_the_guest": 19}, "lowest_empty_orbital": {"eV": 0.73, "percent_on_the_guest": 20}}, "0": {"nearest_atoms_Å": {"Te": [2.6, 2.6, 2.65, 2.65]}, "guest_off_its_site_Å": 0.24, "largest_move_of_a_host_atom_Å": 0.17, "the_cell's_moment_μB": 2, "moment_on_the_guest_μB": 0.89, "highest_filled_orbital": {"eV": 0.1, "percent_on_the_guest": 11}, "lowest_empty_orbital": {"eV": 1.52, "percent_on_the_guest": 40}}, "-1": {"nearest_atoms_Å": {"Te": [2.59, 2.59, 2.6, 2.6]}, "guest_off_its_site_Å": 0.1, "largest_move_of_a_host_atom_Å": 0.14, "the_cell's_moment_μB": 1, "moment_on_the_guest_μB": 0.53, "highest_filled_orbital": {"eV": 0.58, "percent_on_the_guest": 33}, "lowest_empty_orbital": {"eV": 2.12, "percent_on_the_guest": 46}}, "-2": {"nearest_atoms_Å": {"Te": [2.56, 2.57, 2.6, 2.6]}, "guest_off_its_site_Å": 0.03, "largest_move_of_a_host_atom_Å": 0.09, "the_cell's_moment_μB": 0, "highest_filled_orbital": {"eV": 1.19, "percent_on_the_guest": 38}, "lowest_empty_orbital": {"eV": 3.56, "percent_on_the_guest": 0}}}}}, "structure": {"host": {"relaxed_in": "r²SCAN+rVV10", "relaxed_by": "our DFT code", "cell": {"a": 6.081}, "sites": [["Zn", "4a", 0, 0, 0], ["Te", "4c", 0.25, 0.25, 0.25]], "starting_structure": "a measured one from the Crystallography Open Database"}, "defect_in_r²SCAN+rVV10": {"supercell_vectors_Å": [[9.122, 0.0, -9.122], [0.0, 9.122, -9.122], [9.122, 9.122, 0.0]], "the_16_nearest_atoms_from_the_guest_by_charge_Å": {"0, not settled": [["Te", -1.62, 1.25, -1.63], ["Te", 1.61, 1.27, 1.62], ["Te", -1.49, -1.67, 1.47], ["Te", 1.46, -1.67, -1.49], ["Zn", 3.04, 2.82, 0.02], ["Zn", -3.05, 2.81, -0.04], ["Zn", -0.04, 2.81, -3.06], ["Zn", 0.02, 2.82, 3.05], ["Zn", 3.02, -0.18, -3.04], ["Zn", -3.04, -0.18, 3.02], ["Zn", 3.1, -0.24, 3.1], ["Zn", 3.01, -3.2, -0.01], ["Zn", -0.01, -3.2, 3.02], ["Zn", -3.03, -3.21, -0.01], ["Zn", -0.01, -3.21, -3.03], ["Zn", -3.12, -0.25, -3.12]], "-1": [["Te", 1.55, 1.43, 1.56], ["Te", -1.54, 1.43, -1.56], ["Te", 1.45, -1.65, -1.46], ["Te", -1.44, -1.65, 1.46], ["Zn", -2.97, -0.13, 2.98], ["Zn", 2.98, -0.13, -2.98], ["Zn", -3.02, 2.95, -0.05], ["Zn", 3.03, 2.95, 0.05], ["Zn", 0.04, 2.96, 3.03], ["Zn", -0.04, 2.96, -3.03], ["Zn", -3.03, -0.07, -3.04], ["Zn", 3.03, -0.06, 3.04], ["Zn", -3.0, -3.14, 0.02], ["Zn", 3.02, -3.13, -0.01], ["Zn", 0.02, -3.14, -3.02], ["Zn", 0.0, -3.14, 3.03]], "-2": [["Te", 1.51, 1.47, 1.49], ["Te", -1.5, 1.47, -1.52], ["Te", -1.5, -1.53, 1.5], ["Te", 1.5, -1.52, -1.51], ["Zn", 0.07, 3.0, 3.0], ["Zn", 3.01, 2.99, 0.05], ["Zn", -3.0, 3.0, -0.08], ["Zn", -3.01, -0.07, 3.0], ["Zn", -0.06, 2.99, -3.02], ["Zn", -0.05, -3.03, 2.99], ["Zn", 3.02, 0.05, 3.0], ["Zn", -3.0, -3.03, 0.05], ["Zn", -3.0, 0.05, -3.03], ["Zn", 3.02, -0.08, -3.03], ["Zn", 3.02, -3.03, -0.09], ["Zn", 0.08, -3.03, -3.03]]}}}, "notes": {"on all the methods": ["There, at one mean-value k-point, away from Γ, VASP relaxed 48 defect structures with PBEsol, and then, with r²SCAN+rVV10, the best at each charge that the defect held. A relaxation stops, often at its first step in the second functional, once it is predicted to gain under 4 meV more in the first or 8 meV in the second (16 after its first step), and that gain is counted. One that runs out of steps may have up to 50 meV left. The size correction (after Kumagai and Oba) uses a static permittivity of 10.3. Of the structures in PBEsol, 20 began from random distortions, at charges of +2, +1, 0, −1 and −2. Where PBEsol left other forms near the best there, the lowest few were relaxed in r²SCAN+rVV10 too. That stage found no clearly lower state that is counted.", "Only the nearest neighbours are listed, so longer bonds may be left out.", "Every value leaves out spin–orbit coupling, which in r²SCAN+rVV10 narrows the host's gap by 0.27 eV (15%). It is strong in the 5d shell of Pt, so any level or spin that involves that shell is less sure.", "The host was relaxed with its symmetry kept. On a coarser k-mesh that both codes took, VASP's gap with the supercell's PAW files differs from our DFT code's in HSE06 by −0.140 eV (−6.0%), and in DD-RSH-CAM by −0.109 eV (−3.9%). The conduction-band bottom is set by our DFT code's gap, so depths below it from VASP's cells would change by as much against VASP's own.", "DD-RSH-CAM's share of exact exchange comes from the electronic permittivity in r²SCAN, and wasn't made self-consistent. Fitted to the screening in the random-phase approximation on r²SCAN's bands, its inverse range is 1.19 Å⁻¹.", "The search can still miss a lower structure. In 91 settled defects of a random sample, twelve further random starting structures at each charge that they held lowered the least energy at some Fermi level by over 0.1 eV in 11, in r²SCAN's first supercell. The median of those falls was 0.4 eV (17% of the gap), and the largest 1.9 eV. Counting unstable charges too, 27 of 424 states fell by over 0.1 eV. This record's values include no such further random structures.", "To scale any error here, 0.1 eV is 4.3% of this crystal's gap in HSE06. The tests and other runs of ours that the methods' notes cite mostly used earlier builds of the programs."], "on r²SCAN+rVV10": ["Aligned by the mean electrostatic potential, HSE06's valence-band top lies 0.28 eV below r²SCAN+rVV10's, and its conduction-band bottom 0.21 eV above r²SCAN+rVV10's, whose gap is 1.84 eV with the supercell's settings. Unless it is said below, a deep level stays put while those edges move, so its depth changes by that edge's shift.", "With r²SCAN+rVV10, VASP also relaxed the states that are stable or nearly so in a larger supercell, of 128 atoms whose images lie 17.2 Å apart, and corrected them likewise. That changed their energies by +0.09 eV at +2, +0.10 eV at 0, +0.07 eV at −1 and −0.04 eV at −2. The results include those changes, while the structures and the relaxation that follows a capture are the first cell's. Any other charge takes the change of the nearest one that was repeated. Counting from the valence-band top, the first cell alone gave (0/−1) at 1.08 eV; (−1/−2) at 1.85 eV. A still larger cell might move (−1/−2) by up to as much again, either way.", "It isn't clear whether one of its orbitals shifts with a band edge from r²SCAN to HSE06, which leaves its donor level (between 1.94 and 2.32 eV below the conduction-band bottom) unsettled.", "At a charge of 0, with two unpaired electrons and 50% of the atoms' spin on one Pt, it has 4 Te at 2.61 to 2.68 Å, where Zn had 4 Te at 2.63 Å. At a charge of −1, with one unpaired electron and 56% of the atoms' spin on one Pt, it has 4 Te at 2.63 Å, where Zn had 4 Te at 2.63 Å. At a charge of −2, it has 4 Te at 2.58 to 2.62 Å, where Zn had 4 Te at 2.63 Å.", "At a charge of 0 the defect can capture an electron from the conduction-band bottom, which frees 1.27 eV. The atoms then move, by 4.1 amu^½ Å in mass-weighted distance, and give 0.19 eV to phonons, so the emission peaks at 1.08 eV. Of that relaxation, 0.05 eV is the correction for the cell's size, mostly for the ions' polarisation beyond it. The motion and its forces are only those within the cell. By the forces that set off that motion, the phonons' mean energy is 16 meV, and so the Huang–Rhys factor is 12. That makes the band 0.13 eV wide at half its height in the cold, and 0.24 eV at 300 K. The two states' parabolas cross 1.5 eV up, which is the classical barrier to capture without light. Any error in HSE06's gap passes into these energies. Stiff modes rule the phonons' mean energy, so the Huang–Rhys factor is a lower bound. This isn't the light of a transition within Pt's own d or f shells, which wasn't calculated. In our tests of an earlier version of this method in GaN, emission peaks were 0.15 to 0.9 eV too low, or 4 to 26% of its gap.", "Where Pt has a partly filled d or f shell, its levels are less sure, since r²SCAN misplaces such a shell. The spin isn't settled, since in the first supercell, with no unpaired electrons the charge of 0 lies only about 0.13 eV higher than with two.", "These further numbers aren't settled. A state at a charge of +1 isn't counted, since a carrier is too loosely held for this method to be trusted on its energy. If it is counted, then by r²SCAN+rVV10's own states, at +4, +3, +2, +1, 0, −1 and −2, (+1/0) lies 0.10 eV above the valence-band top. A carrier in a wide orbital is counted from its band edge there, and moves with it from r²SCAN to HSE06. The energy of so spread a hole depends on the cell. At its one k-point, the perfect crystal's highest filled level lies 0.08 eV below the valence-band top.", "These numbers aren't settled, and are only for information. With the Fermi level at the valence-band top, the formation energy came out at 2.11 eV at a charge of +2.", "With the Fermi level at the valence-band top, the formation energy is 4.05 eV at a charge of +4. By these runs that charge is never stable, and in a larger cell the defect may not keep it.", "At a charge of +3, where it isn't stable, the last carriers may be the band's own, which only so small a cell holds near the defect.", "The chemical potentials rest on energies at 0 K in r²SCAN+rVV10, by our DFT code, of the elements, the host and any competing phases, each relaxed within its symmetry and searched for lower magnetic states in small cells. Those phases were picked from lists of known and predicted crystals by earlier calculations and learned potentials' estimates, so one may have been missed. Unmeasured cells that seem to be only the host with a little of the guest weren't counted."], "on HSE06": ["Our DFT code then relaxed the perfect cell and nine of the defect's structures in HSE06, on the same lattice but without dispersion forces. The perfect cell's atoms hardly moved. The valence-band top is the perfect cell's highest level, moved by HSE06's step from its k-point to the true top, and the gap of 2.3 eV is HSE06's by our DFT code.", "At each structure's end our DFT code searched for a lower electronic state, with the net spin free. The atoms were held in that search, so it can miss a state that is lower only once they have moved. For the states that count it found none more than 0.03 eV lower.", "With r²SCAN+rVV10, VASP also relaxed the states that are stable or nearly so in a larger supercell, of 128 atoms whose images lie 17.2 Å apart, and corrected them likewise. That changed their energies by +0.09 eV at +2, +0.10 eV at 0, +0.07 eV at −1 and −0.04 eV at −2. HSE06 wasn't run in that cell, and its energies at those charges are given the same changes. A still larger cell might move a level by up to as much again, either way. Any other charge takes the change of the nearest one that was repeated.", "Counting from the valence-band top, the study from r²SCAN+rVV10's energies, in the same gap, has (0/−1) at 1.06 eV; (−1/−2) at 1.74 eV.", "At a charge of +1, with one unpaired electron and 42% of the atoms' spin on one Pt, it has 4 Te at 2.61 Å, where Zn had 4 Te at 2.63 Å. At a charge of 0, with two unpaired electrons and 41% of the atoms' spin on one Pt, it has 4 Te at 2.58 to 2.64 Å, where Zn had 4 Te at 2.63 Å. At a charge of −1, with one unpaired electron and 49% of the atoms' spin on one Pt, it has 4 Te at 2.60 Å, where Zn had 4 Te at 2.63 Å. At a charge of −2, it has 4 Te at 2.57 to 2.60 Å, where Zn had 4 Te at 2.63 Å.", "The defect's own relaxation in HSE06 gained 0.03 eV at +4, 0.03 eV at +3, 0.03 eV at +2, 0.02 eV at +1, 0.01 eV at 0, 0.01 eV at −1 and 0.01 eV at −2.", "Of that relaxation, 0.05 eV is the correction for the cell's size, mostly for the ions' polarisation beyond it. The motion and its forces are only those within the cell. By the forces that set off that motion, the phonons' mean energy is 17 meV, and so the Huang–Rhys factor is 11. That makes the band 0.14 eV wide at half its height in the cold, and 0.24 eV at 300 K. The two states' parabolas cross 1.7 eV up, which is the classical barrier to capture without light. Any error in HSE06's gap passes into these energies. Stiff modes rule the phonons' mean energy, so the Huang–Rhys factor is a lower bound. This isn't the light of a transition within Pt's own d or f shells, which wasn't calculated. This hybrid's light, as it's calculated here, wasn't checked against measurement.", "Where Pt has a partly filled d or f shell, its levels are less sure, since its starting structures and spins come from semilocal functionals, and a hybrid too can misplace such a shell."], "on DD-RSH-CAM": ["Our DFT code then relaxed the perfect cell and nine of the defect's structures in DD-RSH-CAM, on the same lattice but without dispersion forces. The perfect cell's atoms hardly moved. The valence-band top is the perfect cell's highest level, moved by DD-RSH-CAM's step from its k-point to the true top, and the gap of 2.8 eV is DD-RSH-CAM's by our DFT code. DD-RSH-CAM's share of exact exchange falls from 100% at short range to 13% at long range, which is the inverse of the crystal's electronic permittivity, and is half way between at 0.4 Å.", "At each structure's end our DFT code searched for a lower electronic state, with the net spin free. The atoms were held in that search, so it can miss a state that is lower only once they have moved. For the states that count it found none more than 0.03 eV lower.", "With r²SCAN+rVV10, VASP also relaxed the states that are stable or nearly so in a larger supercell, of 128 atoms whose images lie 17.2 Å apart, and corrected them likewise. That changed their energies by +0.09 eV at +2, +0.10 eV at 0, +0.07 eV at −1 and −0.04 eV at −2. DD-RSH-CAM wasn't run in that cell, and its energies at those charges are given the same changes. A still larger cell might move a level by up to as much again, either way. Any other charge takes the change of the nearest one that was repeated.", "Counting from the valence-band top, the study from r²SCAN+rVV10's energies, in HSE06's gap of 2.3 eV, has (0/−1) at 1.06 eV; (−1/−2) at 1.74 eV. That puts (0/−1) 1.27 eV and (−1/−2) 0.59 eV below HSE06's conduction-band bottom.", "At a charge of +1, with one unpaired electron and 45% of the atoms' spin on one Pt, it has 4 Te at 2.60 Å, where Zn had 4 Te at 2.63 Å. At a charge of 0, with two unpaired electrons and 44% of the atoms' spin on one Pt, it has 4 Te at 2.60 to 2.65 Å, where Zn had 4 Te at 2.63 Å. At a charge of −1, with one unpaired electron and 53% of the atoms' spin on one Pt, it has 4 Te at 2.60 Å, where Zn had 4 Te at 2.63 Å. At a charge of −2, it has 4 Te at 2.56 to 2.60 Å, where Zn had 4 Te at 2.63 Å.", "The defect's own relaxation in DD-RSH-CAM gained 0.06 eV at +4, 0.05 eV at +3, 0.06 eV at +2, 0.03 eV at +1, 0.02 eV at 0, 0.01 eV at −1 and 0.01 eV at −2.", "Of that relaxation, 0.06 eV is the correction for the cell's size, mostly for the ions' polarisation beyond it. The motion and its forces are only those within the cell. By the forces that set off that motion, the phonons' mean energy is 17 meV, and so the Huang–Rhys factor is 13. That makes the band 0.14 eV wide at half its height in the cold, and 0.25 eV at 300 K. The two states' parabolas cross 2.3 eV up, which is the classical barrier to capture without light. Any error in DD-RSH-CAM's gap passes into these energies. Stiff modes rule the phonons' mean energy, so the Huang–Rhys factor is a lower bound. This isn't the light of a transition within Pt's own d or f shells, which wasn't calculated. This hybrid's light, as it's calculated here, wasn't checked against measurement.", "Where Pt has a partly filled d or f shell, its levels are less sure, since its starting structures and spins come from semilocal functionals, and a hybrid too can misplace such a shell."]}, "run_times": ["HSE06 single point, with a search for lower states, in our DFT code (54 atoms): 16 s on one H200.", "HSE06 relaxation, with a search for lower states, in our DFT code (54 atoms): 15 s on one H200.", "HSE06 band edges of the host in our DFT code (2 atoms): 9 s on 16 vCPUs (AMD EPYC).", "HSE06 relaxation, with a search for lower states, in our DFT code, 9 runs (54 atoms): 327 to 2,018 s each on 8 vCPUs (AMD EPYC, Intel Xeon).", "DD-RSH-CAM single point, with a search for lower states, in our DFT code (54 atoms): 28 s on one H100.", "DD-RSH-CAM relaxation, with a search for lower states, in our DFT code (54 atoms): 15 s on one H200.", "DD-RSH-CAM band edges of the host in our DFT code (2 atoms): 7 s on 16 vCPUs (AMD EPYC).", "DD-RSH-CAM relaxation, with a search for lower states, in our DFT code, 9 runs (54 atoms): 363 to 3,510 s each on 8 vCPUs (AMD EPYC, Intel Xeon).", "HSE06 single point, with a search for lower states, in our DFT code (54 atoms): 540 s on 8 vCPUs (AMD EPYC).", "DD-RSH-CAM single point, with a search for lower states, in our DFT code (54 atoms): 808 s on 8 vCPUs (AMD EPYC).", "HSE06 single point of a reference in our DFT code, 2 runs (1 to 2 atoms): 9 to 24 s each on 8 vCPUs (AMD EPYC).", "r²SCAN+rVV10 single point, with a search for lower states, in our DFT code, 4 runs (54 atoms): 69 to 335 s each on 8 vCPUs (AMD EPYC, Intel Xeon).", "r²SCAN+rVV10 single point of a reference in our DFT code, 2 runs (1 to 2 atoms): 4 to 5 s each on 8 vCPUs (AMD EPYC).", "G₀W₀ of the host in our DFT code (2 atoms): 13 s on 16 vCPUs (Intel Xeon).", "G₀W₀ of a doped supercell in our DFT code (54 atoms): 293 s on 16 vCPUs (AMD EPYC)."]}